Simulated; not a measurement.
{"material": "amorphous SiO₂/largely crystalline HfO₂ with an oxide layer of Ge, at 3.6×10¹⁴ cations/cm²", "family": "thinner and thicker dipole layers between amorphous silica and largely crystalline hafnia", "design": {"dopant": "Ge", "codopant": null, "share": 50, "cations": 4}, "added_cations_1e14_per_cm2": {"Ge": 3.63}, "method": "Learned potentials made this structure. NEP89 quenched the two films, and PET-MAD relaxed them, and then, with every mass set to 25 u, melted the middle of the stack at 5000 K, held it at 3200 K for 4.5 ps, cooled it to 1400 K in 9 ps and then to 100 K, and relaxed it. r²SCAN at 500 eV (PAW, Γ point, dipole correction) then relaxed it for up to 12 steps, towards 0.12 eV/Å. Atoms tagged 0 stayed where the potentials put them, and those tagged 2 moved as one body. The undoped stacks' and crystalline oxides' values were calculated beforehand in the DFT code, with the same PAW files. A threshold shift is the vacuum step of a blank, which is the same stack with a layer of HfO₂, less this stack's. The blank's layer has as many cations as this one. What HSE06 adds to the blank is taken from a blank with eight. No cell was tested for whether bonds still join the silica to the hafnia.", "check_against_measurements": "At this dose the method failed its check. With La, Al and Y, mean shifts from the blank were 0.165 V off, where predicting no shift gives 0.166, though the three came out in the measured order. From the stack with no layer, which wasn't the check's zero, they were 0.05 V off. The measured values were interpolated or scaled from other doses, and the other elements and quantities are unchecked at this one. No measured shift was compared for Ge.", "limits": "There is no silicon channel, gate metal or fixed charge, and the layer was put at the interface by hand. The potentials have no explicit long-range electrostatics. PET-MAD's energies favour large dipoles more than r²SCAN's do, so it probably exaggerates differences between layers. The slab's free faces can set its gap. The melt's height is fixed by an assumed volume for each oxide, which the added thickness mostly repeats.", "note": "This is one small glass. Its step scatters from glass to glass by 0.6 to 1.2 V, depending on the layer, so only the mean of many is a prediction. A state's shares are as the DFT code divides it among the atoms, and another division would give other shares.", "zero_of_the_shifts": "The blank only adds HfO₂ to HfO₂, which should shift nothing, yet its vacuum step lies 0.21 ± 0.05 V from that of the stack with no layer, for an unknown cause. So the zero of these shifts is unsure by about that much, and those from the blank were mostly more negative than the measured ones.", "threshold_shift_of_all_cells_V": {"mean": 0.013, "standard_error": 0.075, "cells": 125, "mean_from_the_stack_with_no_layer": 0.232}, "r2SCAN": {"vacuum_step_hafnia_less_silica_eV": -2.784, "slab_gap_eV": 3.837, "highest_filled_state_shares": {"Si": 0.04, "O": 0.96, "Hf": 0.0, "Ge": 0.0}, "lowest_empty_state_shares": {"Si": 0.0, "O": 0.4, "Hf": 0.6, "Ge": 0.0}, "threshold_shift_V": 1.225, "largest_force_left_eV_per_angstrom": 0.099, "dopants": {"Ge": {"effective_coordination_number": 3.99, "oxygen_bond_angstrom": 1.745, "share_of_its_oxygens_on_Si": 0.6, "share_of_its_oxygens_on_Hf": 0.33}}, "Si_O_Si_bridges": 43, "oxygens_on_one_Si": 10, "O_O_bonds": 0}, "structure_from_the_learned_potentials": {"cell_angstrom": [10.5, 10.5, 28.0], "elements": "Si O Si O Si O Si Si O O O Si O Si O O O Si O O O O Si O Si O O O O Si O O O O O O Si Si Si Si Si O O O O O Si O O O O O O O O O Si O O O Si Si O O O Si O Si O O Si Si O O Hf Hf O O Hf O Hf O O O O Hf Hf O Hf O Hf O O Hf O O O O O Hf O Hf O O O O Hf O O O O Hf O O Hf O O Hf Hf O O Hf O Hf Hf O Hf O O O Hf O O O Hf O O O O O O Hf Hf O O O Ge O O Ge O O O Ge O Ge", "tags": "010100001111110111111101100110010010111010000111100000100001010011010010121221122121122112221112211121211111221211112211122212121221221222121222111111111111", "positions_angstrom": [[3.743, 9.258, 7.294], [3.463, 4.067, 12.655], [0.996, 9.025, 6.452], [3.049, 2.264, 10.665], [5.669, 6.847, 7.46], [3.729, 0.395, 7.507], [1.188, 6.043, 6.133], [9.689, 3.949, 5.901], [2.544, 8.464, 13.07], [5.848, 5.566, 15.451], [8.571, 5.027, 11.794], [8.617, 0.229, 8.926], [1.283, 8.605, 10.718], [2.404, 4.67, 11.564], [6.398, 7.084, 8.885], [9.694, 10.041, 17.279], [4.989, 1.962, 13.027], [8.438, 6.575, 12.274], [0.267, 4.632, 9.91], [9.031, 0.187, 10.484], [5.996, 4.44, 13.212], [0.996, 4.032, 12.183], [3.985, 4.706, 6.254], [9.079, 1.238, 13.046], [5.588, 0.68, 12.219], [5.349, 4.508, 5.328], [6.988, 3.467, 7.162], [9.13, 2.662, 10.889], [4.509, 0.168, 11.105], [10.188, 5.199, 8.567], [9.614, 4.097, 7.529], [2.066, 0.287, 12.142], [8.946, 6.193, 8.851], [3.477, 3.138, 6.492], [2.014, 6.23, 14.318], [4.702, 2.614, 8.574], [4.958, 3.487, 12.474], [2.949, 6.903, 13.177], [4.073, 3.273, 9.908], [4.295, 1.884, 7.19], [8.538, 1.321, 11.538], [2.595, 9.152, 6.144], [4.532, 5.652, 7.504], [8.241, 4.316, 5.196], [0.747, 9.041, 8.063], [3.051, 4.541, 10.028], [5.891, 5.918, 13.878], [8.313, 9.049, 8.699], [4.528, 6.709, 13.459], [8.18, 1.117, 6.158], [0.695, 7.567, 5.786], [9.844, 1.242, 8.167], [0.072, 10.287, 5.964], [0.232, 5.026, 5.315], [2.162, 0.204, 9.589], [2.716, 5.594, 5.729], [6.854, 4.629, 6.01], [5.634, 1.477, 6.377], [7.288, 1.22, 8.568], [5.336, 3.51, 10.886], [9.772, 1.103, 6.516], [1.446, 9.285, 12.218], [5.046, 8.304, 6.957], [3.22, 8.6, 8.687], [8.131, 7.508, 10.95], [7.979, 7.487, 9.313], [6.85, 6.189, 6.52], [1.804, 9.161, 9.291], [0.929, 5.877, 7.744], [10.278, 2.436, 5.717], [2.98, 0.702, 10.885], [7.044, 1.832, 7.072], [8.374, 9.646, 14.739], [2.999, 3.039, 20.791], [5.371, 1.477, 17.334], [1.75, 6.531, 22.378], [5.853, 4.786, 22.801], [9.153, 6.624, 17.165], [3.008, 10.041, 18.717], [0.604, 4.782, 22.804], [1.751, 3.034, 22.378], [4.151, 1.384, 19.14], [8.248, 3.033, 20.792], [1.709, 8.545, 18.374], [9.236, 2.935, 17.061], [9.662, 8.281, 21.273], [7.0, 3.034, 22.378], [0.2, 8.079, 15.286], [2.662, 3.066, 18.572], [0.606, 8.282, 22.798], [4.413, 8.286, 21.273], [5.527, 10.035, 20.988], [3.884, 6.571, 17.082], [5.101, 4.83, 17.106], [0.287, 0.784, 15.198], [0.605, 1.284, 22.8], [8.247, 6.537, 20.791], [9.474, 1.347, 19.142], [1.191, 6.412, 17.231], [5.294, 8.059, 17.359], [3.046, 4.787, 22.75], [8.021, 6.707, 18.727], [0.276, 6.53, 20.988], [6.966, 1.058, 18.546], [4.148, 8.221, 19.174], [10.23, 5.098, 15.291], [8.323, 10.065, 18.725], [9.428, 8.265, 19.191], [0.278, 3.034, 20.987], [2.997, 10.033, 20.79], [1.72, 1.054, 18.293], [9.663, 4.782, 21.274], [1.484, 4.714, 18.951], [6.437, 3.377, 17.678], [0.136, 1.442, 17.035], [7.199, 6.721, 13.324], [8.297, 1.287, 22.749], [1.749, 10.032, 22.375], [0.05, 8.122, 17.215], [1.274, 3.162, 17.007], [7.005, 8.587, 18.366], [9.663, 1.284, 21.274], [5.855, 1.284, 22.803], [6.999, 6.535, 22.376], [8.089, 2.888, 18.674], [3.047, 8.284, 22.748], [2.624, 6.47, 18.656], [3.047, 1.286, 22.743], [6.251, 6.205, 18.075], [8.294, 4.785, 22.746], [4.413, 4.785, 21.274], [9.041, 4.773, 19.012], [8.298, 8.284, 22.75], [8.247, 10.035, 20.792], [10.489, 4.766, 17.23], [5.526, 3.034, 20.989], [2.998, 6.534, 20.791], [5.856, 8.287, 22.8], [5.908, 9.966, 13.226], [0.274, 10.033, 20.988], [6.014, 8.512, 15.608], [4.415, 1.284, 21.272], [7.001, 10.034, 22.379], [5.526, 6.536, 20.986], [4.033, 4.76, 19.024], [4.421, 10.036, 17.29], [9.96, 4.089, 11.352], [4.004, 3.018, 16.987], [6.286, 0.864, 15.714], [9.751, 10.476, 14.055], [6.935, 1.2, 11.511], [9.881, 6.839, 12.975], [0.011, 9.426, 12.905], [6.646, 9.908, 14.801], [2.459, 6.271, 11.765], [0.28, 6.52, 14.46]]}, "structure_after_r2SCAN": {"cell_angstrom": [10.5, 10.5, 28.0], "elements": "Si O Si O Si O Si Si O O O Si O Si O O O Si O O O O Si O Si O O O O Si O O O O O O Si Si Si Si Si O O O O O Si O O O O O O O O O Si O O O Si Si O O O Si O Si O O Si Si O O Hf Hf O O Hf O Hf O O O O Hf Hf O Hf O Hf O O Hf O O O O O Hf O Hf O O O O Hf O O O O Hf O O Hf O O Hf Hf O O Hf O Hf Hf O Hf O O O Hf O O O Hf O O O O O O Hf Hf O O O Ge O O Ge O O O Ge O Ge", "tags": "010100001111110111111101100110010010111010000111100000100001010011010010121221122121122112221112211121211111221211112211122212121221221222121222111111111111", "positions_angstrom": [[3.743, 9.258, 7.294], [3.497, 4.122, 12.672], [0.996, 9.025, 6.452], [3.125, 2.274, 10.697], [5.669, 6.847, 7.46], [3.729, 0.395, 7.507], [1.188, 6.043, 6.133], [9.689, 3.949, 5.901], [2.56, 8.545, 13.073], [5.777, 5.612, 15.536], [8.629, 5.056, 11.92], [8.617, 0.236, 8.94], [1.254, 8.679, 10.748], [2.441, 4.724, 11.582], [6.398, 7.084, 8.885], [9.66, 10.176, 17.472], [5.035, 2.031, 13.051], [8.43, 6.611, 12.348], [0.26, 4.647, 9.922], [9.043, 0.228, 10.5], [5.996, 4.509, 13.267], [1.032, 4.111, 12.206], [3.985, 4.706, 6.254], [9.03, 1.244, 13.096], [5.613, 0.722, 12.278], [5.349, 4.508, 5.328], [6.988, 3.467, 7.162], [9.166, 2.691, 10.964], [4.517, 0.15, 11.214], [10.188, 5.199, 8.567], [9.614, 4.097, 7.529], [2.04, 0.364, 12.15], [8.946, 6.193, 8.851], [3.477, 3.138, 6.492], [1.988, 6.348, 14.351], [4.702, 2.614, 8.574], [4.993, 3.549, 12.487], [2.948, 6.982, 13.204], [4.107, 3.297, 9.915], [4.295, 1.884, 7.19], [8.545, 1.346, 11.565], [2.595, 9.152, 6.144], [4.532, 5.652, 7.504], [8.241, 4.316, 5.196], [0.747, 9.041, 8.063], [3.071, 4.557, 10.051], [5.871, 5.972, 13.953], [8.316, 9.053, 8.745], [4.52, 6.784, 13.535], [8.18, 1.117, 6.158], [0.695, 7.567, 5.786], [9.844, 1.242, 8.167], [0.072, 10.287, 5.964], [0.232, 5.026, 5.315], [2.216, 0.216, 9.604], [2.716, 5.594, 5.729], [6.854, 4.629, 6.01], [5.634, 1.477, 6.377], [7.288, 1.22, 8.568], [5.368, 3.573, 10.896], [9.772, 1.103, 6.516], [1.434, 9.363, 12.248], [5.046, 8.304, 6.957], [3.22, 8.6, 8.687], [8.116, 7.478, 10.983], [7.977, 7.479, 9.333], [6.85, 6.189, 6.52], [1.809, 9.182, 9.299], [0.929, 5.877, 7.744], [10.278, 2.436, 5.717], [3.011, 0.716, 10.913], [7.044, 1.832, 7.072], [8.367, 9.773, 14.934], [2.883, 3.181, 20.978], [5.316, 1.604, 17.505], [1.635, 6.673, 22.565], [5.738, 4.928, 22.989], [9.105, 6.761, 17.342], [2.934, 10.177, 18.9], [0.488, 4.924, 22.991], [1.635, 3.175, 22.565], [4.071, 1.526, 19.326], [8.133, 3.175, 20.979], [1.646, 8.686, 18.536], [9.177, 3.066, 17.238], [9.546, 8.423, 21.461], [6.885, 3.176, 22.565], [0.196, 8.181, 15.434], [2.602, 3.198, 18.733], [0.49, 8.424, 22.985], [4.297, 8.427, 21.46], [5.412, 10.177, 21.175], [3.845, 6.715, 17.25], [5.059, 4.97, 17.245], [0.208, 0.912, 15.326], [0.49, 1.426, 22.988], [8.132, 6.678, 20.978], [9.396, 1.486, 19.335], [1.144, 6.55, 17.416], [5.246, 8.22, 17.526], [2.931, 4.929, 22.937], [7.965, 6.844, 18.897], [0.161, 6.672, 21.175], [6.912, 1.186, 18.698], [4.073, 8.354, 19.36], [10.24, 5.253, 15.458], [8.276, 10.2, 18.905], [9.358, 8.399, 19.375], [0.163, 3.176, 21.175], [2.881, 10.175, 20.977], [1.655, 1.172, 18.425], [9.548, 4.924, 21.462], [1.427, 4.847, 19.12], [6.374, 3.51, 17.861], [0.072, 1.572, 17.158], [7.194, 6.764, 13.412], [8.182, 1.429, 22.936], [1.634, 10.174, 22.562], [-0.003, 8.249, 17.353], [1.214, 3.292, 17.176], [6.945, 8.726, 18.549], [9.548, 1.426, 21.461], [5.739, 1.426, 22.99], [6.883, 6.676, 22.564], [8.027, 3.029, 18.842], [2.932, 8.426, 22.935], [2.58, 6.614, 18.824], [2.931, 1.427, 22.93], [6.214, 6.346, 18.192], [8.179, 4.927, 22.933], [4.297, 4.927, 21.462], [8.97, 4.912, 19.203], [8.182, 8.426, 22.937], [8.131, 10.177, 20.98], [10.446, 4.902, 17.392], [5.411, 3.176, 21.176], [2.882, 6.676, 20.978], [5.74, 8.428, 22.988], [5.955, 10.067, 13.355], [0.159, 10.175, 21.175], [5.988, 8.655, 15.784], [4.299, 1.426, 21.459], [6.885, 10.176, 22.566], [5.411, 6.678, 21.174], [3.971, 4.905, 19.202], [4.368, 10.173, 17.495], [9.99, 4.128, 11.388], [3.949, 3.154, 17.164], [6.225, 0.975, 15.887], [9.736, 10.551, 14.152], [6.94, 1.22, 11.519], [9.845, 6.95, 13.089], [0.042, 9.497, 13.037], [6.636, 10.04, 14.951], [2.502, 6.325, 11.793], [0.267, 6.646, 14.556]]}, "run_times": ["melt and quench of 2 cells with the learned potential PET-MAD, 64 runs (156 atoms): 2,518 to 5,607 s each on 4 vCPUs (AMD EPYC, Intel Xeon).", "r²SCAN relaxation, 128 runs (156 atoms): 89 to 1,239 s each on 16 vCPUs (AMD EPYC, Intel Xeon).", "HSE06 single point, 3 runs (156 atoms): 444 to 1,556 s each on 16 vCPUs (AMD EPYC, Intel Xeon)."]}